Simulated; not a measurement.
{"step": "AlH2(N(CH3)3)* → AlH(N(CH3)3)* + H*", "face": "Al₃Sc(111)", "about": "Part of a network of reactions for the thermal atomic layer deposition of Al3Sc on itself. The slab was cut from the crystal at rev-vdW-DF2's lattice (a = 4.094 Å), and is 7.3 Å thick, with its lowest 50% of atoms held and Al and Sc outermost. In rev-vdW-DF2 it had the lowest surface energy of 9 endings of 5 low-index faces that aren't polar, each in its smallest cell, at chemical potentials midway between those of the film's equilibria with its two neighbouring solids. In rev-vdW-DF2's tests of this slab with Cl, CO and an adatom, a finer k-mesh than the energies' moved an energy of adsorption by up to 0.03 eV (2.3%), a wider cell (where the site was the same) by 0.04 eV (2.8%), and more held layers by 0.11 eV (7.6%), where the percentages are of those energies' mean size.", "method": "Plane-wave PAW DFT in our DFT code. rev-vdW-DF2 made the structures and vibrations, from starts that learned potentials proposed, and r²SCAN+rVV10, optB88-vdW and RPBE are single points on those structures. optB88-vdW is close kin to rev-vdW-DF2, so their agreement shows little, and RPBE has no dispersion, so it binds large fragments too weakly. A star marks what is adsorbed. Each fragment is alone in its cell on a clean face, where a film that grows is crowded and rough. Energies are electronic, with no zero-point energy unless they say so. The slab is Al48Sc16, with its lowest 32 atoms held, in a cell of 1.16 nm² by 25 Å, with a dipole correction. Its k-mesh is 2×2 shifted for structures and 3×3 shifted for energies, which are extrapolated from a Gaussian smearing of 0.2 eV. Each energy had a search for lower electronic states. rev-vdW-DF2's also tested for a magnet, and the other methods have spin only where it found one. Wavenumbers are with the slab held still, so by the reduced mass the stretch of a bond to one of its atoms is too low, by up to about half where that atom is much the lighter. Reactants and products are each at their lowest found, and apart, from runs that aren't among those timed here. Atoms count as bonded within 1.22 times the sum of their covalent radii plus 0.1 Å, and hollows of different stacking aren't told apart.", "search": "The learned potential PET-MAD began 18 scans and 40 guesses with the bonds half made, and refined the lowest, which it also tried at 24 other places. Another learned potential climbed from 32 copies of the lowest tops. DFT tried 4 of the lowest paths, and a lower one may exist. Moves between sites and conformers are taken to be faster than the step. One calculator jumped between all these structures, which is the likely cause of any warning on its trajectory's energy.", "known_errors": ["Against 15 barriers of small molecules on Ru, Rh, Ir and NiAl, derived from measurements (three are those of functionals that match molecular beams, one of them RPBE), the mean absolute error was 0.41 eV (46% of the mean size) in rev-vdW-DF2, 0.50 (55%) in r²SCAN+rVV10, 0.35 (39%) in optB88-vdW and 0.16 (18%) in RPBE. On average rev-vdW-DF2 put the 7 from the gas 0.56 eV (77%) too low, the 5 splittings on the surface 0.29 eV (31%) too low and the 3 recombinations 0.28 eV (22%) too high. In rev-vdW-DF2, 29 differences between them of over 0.2 eV (0.87 on average) were 58% off, and 86% had the right sign. So rev-vdW-DF2 missed our pass mark (0.2 eV and 25%, with differences under 50% off and 85% right in sign). RPBE met it. Trends between faces are barely tested. No measured case had a halogen, a precursor or a large ligand, or was on Mo or a silicide.", "In all 26 whole reactions that were checked against tabulated enthalpies (of metal halides, carbonyls and RuO₄), all four methods put the way from the gaseous precursor to the film too far uphill, by a mean 1.6 to 1.9 eV a molecule (47% to 57% of the mean size). Their spread doesn't show this error, and how it's shared among the steps is unknown.", "A random 162 steps were searched again on PET-MAD alone, about three times as hard and from another seed. In rev-vdW-DF2 its top was over 0.1 eV lower (about 14% of a typical barrier) in 24, and that much higher in 11. Only 10 of the lower ones were converged saddles that lead to the products, and those were at most 0.5 eV lower.", "As a test of the program alone, VASP made r²SCAN+rVV10 single points on the same structures for 1099 steps of smaller fragments without spin. Its barriers differed from our DFT code's by a mean 0.004 eV (0.6% of their mean size), and by at most 0.03."], "outcome": "The top is a saddle that was converged on DFT's forces, with a negative curvature along its mode. DFT relaxations from its two sides gave the structures before and after it. Those could stop at 0.05 eV/Å, so either may be a shelf and no true minimum.", "top_above_the_reactants_eV": {"rev-vdW-DF2": 0.39, "r²SCAN+rVV10": 0.34, "optB88-vdW": 0.45, "RPBE": 0.42, "range": "0.11 eV, 27% of their mean size (0.11 eV without RPBE)"}, "reaction_energy_eV": {"rev-vdW-DF2": -0.03, "r²SCAN+rVV10": -0.12, "optB88-vdW": 0.01, "RPBE": 0.03, "range": "0.15 eV, of values near zero (0.13 eV without RPBE)", "signs": "too near zero to tell"}, "rates": {"about": "By transition-state theory, at kT/h over the highest in free energy of the top and the two sides, with no tunnelling, diffusion or count of equivalent paths. Where two fragments meet, a constant is per site, and is to be multiplied by both coverages. The adsorbate's atoms vibrate harmonically on a rigid slab, with imaginary modes and those under 50 cm⁻¹ raised to that, which understates the entropy of what is loosely bound.", "°C": [200, 300, 400], "forward": {"rev-vdW-DF2_zero_point_change_to_the_top_eV": -0.08, "rev-vdW-DF2_prefactor_over_the_top_at_300_°C_per_s": "5.6e+12", "log10_rate_constant_per_s": {"rev-vdW-DF2": [9.3, 10.0, 10.4], "r²SCAN+rVV10": [9.9, 10.5, 10.8], "optB88-vdW": [8.8, 9.5, 10.0], "RPBE": [9.1, 9.8, 10.3], "range": [1.1, 1.0, 0.8], "range_without_RPBE": [1.1, 1.0, 0.8]}}, "backward": {"rev-vdW-DF2_zero_point_change_to_the_top_eV": -0.06, "rev-vdW-DF2_prefactor_over_the_top_at_300_°C_per_s": "9.2e+12", "log10_rate_constant_per_s": {"rev-vdW-DF2": [9.0, 9.7, 10.3], "r²SCAN+rVV10": [8.7, 9.5, 10.0], "optB88-vdW": [8.9, 9.6, 10.2], "RPBE": [9.4, 10.0, 10.5], "range": [0.7, 0.5, 0.5], "range_without_RPBE": [0.3, 0.2, 0.3]}}}, "in_rev-vdW-DF2": {"apart": {"AlH2(N(CH3)3)*": "Al to 2 Al and 1 Sc; H to 1 Sc", "AlH(N(CH3)3)*": "Al to 2 Al and 1 Sc; H to 1 Sc", "H*": "H to 2 Al and 1 Sc"}, "along_the_path": {"before": {"eV_against_the_top_on_the_structures_mesh": -0.47, "parting_Al1–H15_Å": 1.61, "bonded": "Al to 2 Al and 1 Sc; H to 1 Sc"}, "top": {"eV_against_the_top_on_the_structures_mesh": 0.0, "parting_Al1–H15_Å": 1.98, "bonded": "Al to 2 Al and 1 Sc; H to 1 Al; H to 1 Sc"}, "after": {"eV_against_the_top_on_the_structures_mesh": -0.22, "parting_Al1–H15_Å": 2.95, "bonded": "Al to 2 Al and 1 Sc; H to 2 Al and 1 Sc; H to 1 Sc"}}, "at_the_top": {"bonds_to_the_slab_Å": {"Al1–Al(s)": [2.55, 2.58], "Al1–Sc(s)": [2.73], "H15–Al(s)": [1.83], "H16–Sc(s)": [2.12]}, "own_bonds_Å": {"Al1–N6": 2.03, "C2–N6": 1.49, "N6–C7": 1.49, "N6–C11": 1.49, "Al1–H15": 1.98, "Al1–H16": 1.7}, "bader_charge_e": -0.72, "bader_charges_e": {"Al1": 0.89, "C2": 0.28, "N6": -1.15, "C7": 0.28, "C11": 0.27}, "work_function_eV": {"clean": 4.43, "with_it": 2.71}, "d_band_centre_of_the_bonded_atoms_when_clean_eV": 1.95, "largest_move_of_a_slab_atom_Å": 0.3, "wavenumbers_cm-1": "273i 46 54 66 138 142 153 233 238 265 282 285 372 410 411 471 513 519 795 960 977 986 1035 1079 1084 1091 1218 1226 1228 1389 1390 1415 1423 1431 1432 1436 1449 1454 1463 2926 2928 2933 3007 3011 3014 3038 3040 3044", "structure_Å": "Al1 0.00 0.00 1.79; C2 0.19 -0.89 4.50; H3 -0.79 -1.33 4.31; H4 0.33 -0.71 5.58; H5 0.97 -1.59 4.15; N6 0.31 0.39 3.76; C7 1.66 0.99 3.99; H8 1.74 1.92 3.42; H9 1.79 1.18 5.06; H10 2.43 0.29 3.63; C11 -0.75 1.34 4.19; H12 -0.64 1.56 5.26; H13 -1.73 0.89 4.00; H14 -0.66 2.27 3.60; H15 0.54 1.84 1.31; H16 -1.49 -0.80 1.99; Sc(s) -1.67 -1.03 -0.11; Al(s) 1.30 -1.15 -0.09; Al(s) -0.39 1.55 -0.24"}}, "run_times": ["a search for a fragment's poses with the learned potential PET-MAD (80 atoms): 726 s on 16 vCPUs (AMD EPYC).", "a search for a step's saddles with the learned potential PET-MAD (80 atoms): 1,338 s on 16 vCPUs (AMD EPYC).", "rev-vdW-DF2 search for a saddle and its ends in our DFT code, with the learned potential PET-MAD choosing the steps, 2 runs (80 atoms): 224 to 702 s each on 16 vCPUs (AMD EPYC, Intel Xeon).", "rev-vdW-DF2 relaxation of a slab in our DFT code (64 atoms): 17 s on 16 vCPUs (AMD EPYC).", "rev-vdW-DF2 single point on a slab in our DFT code, with a search for lower electronic states, 3 runs (64 to 80 atoms): 14 to 491 s each on 16 vCPUs (AMD EPYC, Intel Xeon).", "r²SCAN+rVV10 single point on a slab in our DFT code, with a search for lower electronic states, 2 runs (64 to 80 atoms): 59 to 96 s each on 16 vCPUs (AMD EPYC).", "optB88-vdW single point on a slab in our DFT code, with a search for lower electronic states, 2 runs (64 to 80 atoms): 23 to 42 s each on 16 vCPUs (AMD EPYC).", "RPBE single point on a slab in our DFT code, with a search for lower electronic states, 2 runs (64 to 80 atoms): 12 to 33 s each on 16 vCPUs (AMD EPYC).", "searches for saddles and their ends with a learned potential, and not DFT (80 atoms): 20 s on one shared H100.", "rev-vdW-DF2 force constants of an adsorbate by finite differences in our DFT code, 3 runs (80 atoms): 261 to 440 s each on 16 vCPUs (AMD EPYC)."]}